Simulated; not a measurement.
{"formula": "FeRu3O6", "space_group": "Cmmm", "property": "relaxed structure and formation energy", "method": {"name": "r²SCAN+U (U = 2.5 eV on Fe)", "program": "dft", "known_error": "On oxides and halides with a U in our tests, it missed measured formation enthalpies by 0.03 eV per atom and volumes by 1% on average. Its competing phases and elements may have used any of our builds. Put on one zero, their energies agreed within 0.13 meV per atom in nine of ten, but about one magnetic run in fifty ended in another state."}, "notes": ["A learned potential took the relaxation's first steps, and DFT finished it. No distortion of lower symmetry was looked for, except any that an order of spins or orbitals brings, so the crystal may be unstable against one.", "The hull is built from a list of measured and predicted phases of these elements, in the same method. Most of those were relaxed by a learned potential and then loosely by DFT, which in a few left the potential's cell as it was.", "The energies of the metals with a U, and of O₂, F₂ and Cl₂, each have a shift that is fitted to measured formation enthalpies.", "The states at the Fermi level are averaged over about 0.1 eV.", "A label such as Ru1 counts that element's sites, in the structure's order.", "The formation energy is relative to Fe's fitted energy, hcp Ru and O₂'s fitted energy.", "Our list of phases has no other structure of this formula, so none was compared.", "The calculation leaves out spin–orbit coupling, which is strong on Ru, and can change or remove the moments, and with them the order and any gap.", "r²SCAN+U can choose the wrong magnetic order, or give one to a crystal that really has none."], "caution": "Some of these results are doubtful; see the notes after them.", "structure": {"cell": {"a": 7.157, "b": 10.336, "c": 2.989}, "sites": [["Fe", "2a", 0, 0, 0], ["Ru", "2b", 0.5, 0, 0], ["Ru", "4f", 0.25, 0.25, 0.5], ["O", "4j", 0, 0.1496, 0.5], ["O", "8p", 0.1896, 0.3681, 0]], "relaxed_in": "r²SCAN+U (U = 2.5 eV on Fe)", "before_relaxation": {"source": "a calculated one from the Alexandria database", "space_group": "Cmmm", "cell": {"a": 7.328, "b": 10.457, "c": 2.989}, "sites": [["Fe", "2a", 0, 0, 0], ["Ru", "2b", 0.5, 0, 0], ["Ru", "4f", 0.25, 0.25, 0.5], ["O", "4j", 0, 0.1501, 0.5], ["O", "8p", 0.1849, 0.3685, 0]]}}, "values": {"formation_energy_eV_per_atom": -1.136, "energy_above_hull_meV_per_atom": 162, "band_gap_eV": 0.0, "states_at_fermi_level_per_eV_per_atom": 0.35, "unenhanced_sommerfeld_coefficient_mJ_per_K2_per_mol_of_atoms": 0.83, "density_g_per_cm3": 6.83, "volume_Å3_per_atom": 11.06, "magnetic_order": "ferrimagnetic", "kind_of_order_is_decided_in_this_method": true, "net_moment_μB_per_formula_unit": 1.73, "dimensions_of_bonding": 3, "is_polar": false, "nearest_neighbours_Å": {"Ru–O": 1.92, "Fe–O": 2.15}, "neighbours": {"Fe": "8 O (4 at 2.15 and 4 at 2.61 Å)", "Ru1": "4 O at 1.92 Å and 2 Ru at 2.99 Å [RuO₄ square]", "Ru2": "6 O (4 at 1.98 and 2 at 2.07 Å) [RuO₆ octahedron, angles 82 to 98°]", "O1": "2 Ru at 2.07 Å and 2 Fe at 2.15 Å", "O2": "3 Ru (1 at 1.92 and 2 at 1.98 Å) and 1 Fe at 2.61 Å"}, "shortest_distances_of_other_pairs_Å": {"Fe–Fe": 2.99, "Fe–Ru": 3.48}, "lowest_mixture_of_other_formulas": [{"formula": "RuO2", "space_group": "P4_2/mnm", "share_of_atoms": 0.675, "formation_energy_eV_per_atom": -1.292, "structure_is_from": "the Materials Project"}, {"formula": "Fe2O3", "space_group": "R-3c", "share_of_atoms": 0.25, "formation_energy_eV_per_atom": -1.703, "structure_is_from": "the Materials Project"}, {"formula": "Ru", "share_of_atoms": 0.075}], "energy_above_that_mixture_meV_per_atom": 162}, "notes_on_the_results": {"notes": ["Through its 8 O, Fe shares edges with 2 Fe and 10 Ru. Through its 4 O, Ru1 shares edges with 2 Fe, and corners with 8 Ru (Ru–O–Ru 126°). Through its 6 O, Ru2 shares edges with 4 Fe and 2 Ru, and corners with 6 Ru (Ru–O–Ru 120 to 126°).", "Occupations of the d shells' natural orbitals, out of 1 for each spin, with U = 2.5 eV on Fe: Fe, majority 1.00 × 3, 0.99, 0.98 and minority 0.99, 0.14, 0.05, 0.04 × 2.", "The electrons with a U may settle in several states, and this is the lowest that a search found in this cell.", "The crystal comes out as a metal with its U, which suits insulators: a U favours moments, and an order of charges or orbitals that would open a gap can be missed."]}, "run_times": {"relaxation_and_ground_state": ["The learned potential PET-OMat, first guess at the structure, which DFT may not use (10 atoms): 8 s on 4 vCPUs (AMD EPYC).", "r²SCAN+U single point, 2 runs (10 atoms, 96 k-points, spin-polarised): 18 to 27 s each on 4 vCPUs (AMD EPYC).", "r²SCAN+U search for the lowest filling of the orbitals, 2 runs (10 atoms, 45 k-points, spin-polarised, light settings): 5 to 29 s each on 4 vCPUs (AMD EPYC).", "r²SCAN+U single point, 20 runs: from 7 s (10 atoms, 150 k-points, light settings) to 20 s (20 atoms, 90 k-points, spin-polarised, light settings) on 4 vCPUs, summing to 3.5 min.", "r²SCAN+U single point, 6 runs (spin-polarised): from 5 s (20 atoms, 75 k-points, light settings) to 17 s (10 atoms, 832 k-points) on 16 vCPUs (AMD EPYC), summing to 57 s.", "r²SCAN+U relaxation, 4 runs (spin-polarised): from 17 s (10 atoms, 350 k-points, 6 steps) to 35 s (20 atoms, 180 k-points, 8 steps) on 16 vCPUs (AMD EPYC), summing to 91 s.", "r²SCAN+U single point with band energies (10 atoms, 832 k-points, bands at 322 k-points, spin-polarised): 18 s on 16 vCPUs (AMD EPYC).", "Together these used 64 vCPU-minutes."]}}